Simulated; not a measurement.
{"formula": "SrPt2InGe", "space_group": "P2_1/m", "property": "electric field gradients and quadrupole couplings", "method": {"name": "r²SCAN", "program": "dft", "known_error": "These runs use's own PAW data, which differ from the ground state's."}, "notes": ["The gradients are for atoms at rest. Vzz is the tensor's principal value of largest size. A coupling is the size of eQVzz/h, for the isotope's tabulated quadrupole moment Q (Stone, IAEA, INDC(NDS)-0833, 2021). A site's number counts its element's sites in the structure's order.", "Spin–orbit coupling is left out, which can move the gradients at and beside Pt and In. In our tests it moved some heavy elements' by next to nothing, and Bi's in Bi₂Se₃ by over half."], "caution": "Some of these results are doubtful; see the notes after them.", "structure": {"cell": {"a": 4.58, "b": 4.477, "c": 10.411, "beta": 90.75}, "sites": [["Sr", "2e", 0.2502, 0.25, 0.235], ["Pt", "2e", 0.2582, 0.25, 0.6538], ["Pt", "2e", 0.7971, 0.25, 0.0052], ["In", "2e", 0.7532, 0.25, 0.502], ["Ge", "2e", 0.2857, 0.25, 0.8904]], "relaxed_in": "r²SCAN", "starting_structure": "a calculated one from the Open Quantum Materials Database"}, "values": {"sites": {"Sr": {"Vzz_1e21_V_per_m2": 2.77, "asymmetry": 0.42, "isotope": "87Sr", "quadrupole_coupling_size_MHz": 20.4, "highest_NQR_line_MHz": 3.35}, "Pt1": {"Vzz_1e21_V_per_m2": -9.68, "asymmetry": 0.62, "Vzz_axis": "towards a neighbouring Ge"}, "Pt2": {"Vzz_1e21_V_per_m2": 22.1, "asymmetry": 0.38, "Vzz_axis": "at 65° to its shortest bond (to Ge)"}, "In": {"Vzz_1e21_V_per_m2": -3.45, "asymmetry": 0.46, "isotope": "115In", "quadrupole_coupling_size_MHz": 64.5, "highest_NQR_line_MHz": 10.6}, "Ge": {"Vzz_1e21_V_per_m2": 4.73, "asymmetry": 0.5, "isotope": "73Ge", "quadrupole_coupling_size_MHz": 22.4, "highest_NQR_line_MHz": 3.66}}}, "ground_state": {"method": "r²SCAN", "program": "dft", "energy_above_hull_meV_per_atom": 0, "magnetic_order": "none"}, "notes_on_the_results": {"notes": ["By Löwdin's projections in the DFT code, Pt1's d orbitals hold 9.10 electrons, and dxy + dx²−y² − (dxz + dyz)/2 − dz² is +0.09, with z along the axis of Vzz; Pt2's d orbitals hold 9.04 electrons, and dxy + dx²−y² − (dxz + dyz)/2 − dz² is −0.11, with z along the axis of Vzz. These counts move charge from anions to cations, so they compare only between sites with like neighbours, and to about 0.03 electron. A positive imbalance makes Vzz more positive, but uneven p orbitals, which aren't counted, often outweigh it.", "The gradient at Pt1 and Pt2 is what is left of large parts that cancel.", "At Sr, In and Ge, a coarser mesh of k-points may change the gradient by up to a quarter, or by 0.04 × 10²¹ V/m² where it is small.", "We haven't compared a gradient at Pt1 and Pt2 with measurement, so the known error doesn't cover it."]}, "run_times": {"this_property": ["r²SCAN single point with electric field gradients (10 atoms, 1,872 k-points): 30 s on 16 vCPUs (AMD EPYC).", "r²SCAN single point with electric field gradients on a coarser k-mesh as a check (10 atoms, 864 k-points): 1.8 min on 4 vCPUs (Intel Xeon).", "r²SCAN single point (10 atoms, 432 k-points): 21 s on 16 vCPUs (AMD EPYC).", "Together these used 21 vCPU-minutes."]}}